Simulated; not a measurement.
{"formula": "Rb2HgPaCl6", "space_group": "R3", "property": "electric field gradients and quadrupole couplings", "method": {"name": "r²SCAN+rVV10", "program": "dft", "known_error": "These runs use the DFT code's usual PAW data, as the ground state did."}, "notes": ["The gradients are for atoms at rest. Vzz is the tensor's principal value of largest size. A coupling is the size of eQVzz/h, for the isotope's tabulated quadrupole moment Q (Stone, IAEA, INDC(NDS)-0833, 2021). A site's number counts its element's sites in the structure's order.", "Spin–orbit coupling is left out, which can move the gradients at and beside Hg and Pa. In our tests it moved some heavy elements' by next to nothing, and Bi's in Bi₂Se₃ by over half.", "We haven't compared a gradient at Hg with measurement, so the known error doesn't cover it.", "The gradients are those of the magnetic state, whose order, uneven filling of the orbitals or slight distortion can give a site a gradient or an asymmetry that the structure's symmetry forbids. Where it makes a site's atoms differ, the largest is given. An NQR line leaves out the hyperfine field of that order, which would split it.", "The remaining notes are on the crystal's structure and ground state.", "Few compounds of Pa have been made, so a missing competing phase is likelier than usual.", "A partly filled 5f shell has several states in r²SCAN, and a calculation can end in one that is up to 0.1 eV per atom above the lowest, with another gap and another ranking of the magnetic orders.", "r²SCAN puts the filled 5f levels of protactinium too high and the empty ones too low, so the real gap may be much wider than r²SCAN's, as it was by 1.5 to 2 eV in our tests of three dioxides.", "With spin–orbit coupling a gap in r²SCAN+rVV10 is usually too narrow, so it needn't be nearer the real one than the gap without.", "r²SCAN+rVV10 can choose the wrong magnetic order, or give one to a crystal that really has none."], "caution": "The crystal's structure or ground state is in some doubt; see the notes after the results.", "values": {"sites": {"Rb1": {"Vzz_1e21_V_per_m2": 1.49, "asymmetry": 0.0, "isotope": "87Rb", "quadrupole_coupling_size_MHz": 4.8, "highest_NQR_line_MHz": 2.4}, "Rb2": {"Vzz_1e21_V_per_m2": 0.112, "asymmetry": 0.0, "isotope": "87Rb", "quadrupole_coupling_size_MHz": 0.363, "highest_NQR_line_MHz": 0.181}, "Hg": {"Vzz_1e21_V_per_m2": 1.95, "asymmetry": 0.0, "Vzz_axis": "along c (towards a neighbouring Rb)", "isotope": "201Hg", "quadrupole_coupling_size_MHz": 18.3, "highest_NQR_line_MHz": 9.14}, "Pa": {"Vzz_1e21_V_per_m2": null}, "Cl1": {"Vzz_1e21_V_per_m2": 2.73, "asymmetry": 0.61, "isotope": "35Cl", "quadrupole_coupling_size_MHz": 5.38, "highest_NQR_line_MHz": 2.85}, "Cl2": {"Vzz_1e21_V_per_m2": 3.03, "asymmetry": 0.41, "isotope": "35Cl", "quadrupole_coupling_size_MHz": 5.98, "highest_NQR_line_MHz": 3.08}}}, "structure": {"cell": {"a": 8.037, "c": 21.002}, "sites": [["Rb", "3a", 0, 0, 0], ["Rb", "3a", 0, 0, 0.4706], ["Hg", "3a", 0, 0, 0.1805], ["Pa", "3a", 0, 0, 0.6706], ["Cl", "9b", 0.02, 0.7469, 0.5948], ["Cl", "9b", 0.0581, 0.3934, 0.4076]], "relaxed_in": "r²SCAN+rVV10", "starting_structure": "a calculated one from the Alexandria database"}, "ground_state": {"method": "r²SCAN+rVV10", "program": "dft", "energy_above_hull_meV_per_atom": 100, "magnetic_order": "ferromagnetic", "kind_of_order_is_decided_in_this_method": false}, "notes_on_the_results": {"notes": ["In 10²¹ V/m², Vzz comes out as −0.1 (asymmetry 0.00) at Pa. That isn't given as a value, since the f shell may be partly filled, and this calculation can't be relied on for which of its orbitals are filled.", "The remaining notes are on the crystal's structure and ground state.", "The ground state's moments on protactinium are the spins alone, without the orbital moments that spin–orbit coupling brings. The real moments on protactinium, and their order, may be quite different, or they may vanish.", "The magnetic order is undecided, since the lowest states are too close to rank with confidence. The spins lie 8.0 Å or more apart and hardly couple, so they would be paramagnetic at all but the lowest temperatures."]}, "run_times": {"this_property": ["r²SCAN+rVV10 single point with electric field gradients (10 atoms, 100 k-points, spin-polarised): 80 s on 4 vCPUs (Intel Xeon)."]}}